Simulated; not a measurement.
{"formula": "Sb2(SO4)3", "space_group": "R-3", "property": "phonon spectrum", "method": {"name": "harmonic phonons by finite displacements in r²SCAN", "program": "Our DFT code for the forces and phonopy 4.13 for the interpolation, with our own scripts for the force constants and sums", "known_error": "In our tests of r²SCAN, 11 of 136 crystals with a measured structure had an imaginary mode, and in 7 crystals whose lowest mode was at 20i to 73i cm⁻¹, VASP's lay within 9 cm⁻¹ of it."}, "notes": ["The LO–TO splitting is from Born charges and ε∞ found by perturbation theory in our DFT code with r²SCAN.", "The optical frequencies at Γ are without the shift of the longitudinal modes.", "The zone's boundary is listed only where a wave doubles the cell.", "A negative frequency is an imaginary one.", "Wavevectors q are in the reciprocal axes of the conventional cell.", "The values leave out spin–orbit coupling.", "The remaining notes are on the crystal's structure and ground state.", "The gap in r²SCAN is typically 20 to 30% too narrow, by our tests.", "With spin–orbit coupling a gap in r²SCAN is usually too narrow, so it needn't be nearer the real one than the gap without."], "caution": "Some of these results are doubtful; see the notes after them.", "structure": {"cell": {"a": 9.461, "c": 20.737}, "sites": [["Sb", "6c", 0, 0, 0.1294], ["Sb", "6c", 0, 0, 0.3618], ["S", "18f", 0.0092, 0.2602, 0.2504], ["O", "18f", 0.0109, 0.7612, 0.0858], ["O", "18f", -0.008, 0.1757, 0.187], ["O", "18f", 0.0355, 0.5217, 0.0687], ["O", "18f", 0.0713, 0.8744, 0.6996]], "relaxed_in": "r²SCAN", "starting_structure": "a calculated one from the Alexandria database"}, "values": {"has_imaginary_modes": null, "highest_frequency_cm-1": 1276, "optical_frequencies_at_gamma_cm-1": [34, 34, 62, 62, 65, 67, 67, 68, 71, 71, 94, 94, 102, 113, 113, 113, 115, 129, 130, 130, 131, 131, 142, 145, 145, 157, 157, 165, 165, 172, 182, 192, 196, 196, 204, 204, 208, 227, 240, 240, 250, 254, 254, 273, 285, 416, 416, 419, 419, 422, 425, 425, 431, 437, 439, 443, 443, 574, 574, 574, 579, 581, 581, 596, 596, 603, 603, 609, 612, 621, 624, 624, 629, 629, 634, 919, 919, 919, 919, 972, 976, 976, 982, 982, 987, 1020, 1024, 1111, 1111, 1119, 1119, 1120, 1211, 1211, 1214, 1220, 1220, 1249, 1265], "highest_longitudinal_frequency_at_gamma_cm-1": 1275, "frequencies_at_zone_boundary_cm-1": {"q = (1/2, 0, 1/2)": [-12, 12, 30, 33, 42, 45, 55, 62, 65, 65, 74, 75, 78, 79, 91, 102, 102, 110, 112, 123, 129, 133, 135, 138, 143, 144, 150, 150, 158, 166, 168, 170, 178, 184, 196, 196, 202, 203, 209, 214, 237, 240, 243, 252, 265, 272, 276, 279, 418, 419, 420, 421, 424, 426, 427, 428, 434, 434, 442, 442, 575, 575, 576, 579, 583, 583, 598, 598, 603, 605, 608, 610, 622, 622, 628, 628, 631, 631, 916, 918, 921, 922, 969, 973, 981, 981, 996, 997, 1025, 1035, 1119, 1119, 1122, 1126, 1160, 1162, 1210, 1214, 1243, 1253, 1259, 1274], "q = (0, 1/2, 1)": [22, 24, 37, 40, 41, 44, 53, 57, 59, 62, 71, 79, 82, 89, 93, 98, 103, 112, 115, 116, 123, 125, 137, 140, 143, 144, 147, 155, 160, 164, 167, 167, 182, 184, 191, 196, 199, 202, 205, 206, 226, 228, 238, 253, 266, 273, 277, 282, 417, 419, 420, 421, 425, 428, 429, 431, 433, 436, 436, 442, 574, 576, 577, 580, 581, 581, 598, 600, 600, 604, 609, 610, 623, 626, 626, 627, 630, 630, 916, 916, 920, 922, 969, 970, 973, 980, 992, 996, 1036, 1040, 1114, 1119, 1136, 1144, 1147, 1154, 1211, 1213, 1244, 1244, 1260, 1273], "q = (0, 0, 3/2)": [33, 33, 34, 34, 34, 34, 47, 47, 62, 62, 89, 89, 91, 92, 92, 98, 109, 109, 117, 117, 117, 128, 133, 139, 145, 145, 147, 147, 159, 159, 164, 164, 177, 180, 197, 201, 201, 201, 202, 202, 239, 239, 243, 249, 249, 270, 280, 292, 418, 418, 419, 419, 426, 431, 431, 432, 435, 435, 435, 439, 576, 576, 577, 577, 580, 580, 599, 599, 603, 603, 609, 613, 625, 625, 626, 626, 628, 629, 917, 917, 920, 920, 972, 975, 975, 982, 982, 993, 1057, 1072, 1115, 1115, 1116, 1116, 1175, 1202, 1213, 1213, 1218, 1218, 1256, 1270]}, "dispersion_cm-1": {"(ζ, 0, 0)": {"ζ = 0": [0, 0, 0, 34, 44, 62, 62, 65, 67, 68, 71, 71, 75, 94, 94, 102, 113, 113, 115, 115, "…", 1214, 1220, 1220, 1249, 1265, 1275], "ζ = 3/8*": [-9, 15, 26, 33, 42, 47, 56, 60, 65, 69, 71, 76, 79, 84, 88, "…", 1214, 1241, 1254, 1259, 1276], "ζ = 3/4*": [-6, 20, 31, 35, 40, 44, 54, 56, 62, 67, 71, 76, 88, 90, 96, "…", 1216, 1233, 1241, 1255, 1272], "ζ = 3/2": [22, 24, 37, 40, 41, 44, 53, 57, 59, 62, 71, 79, 82, 89, 93, "…", 1213, 1244, 1244, 1260, 1273]}, "(ζ, ζ, 0)": {"ζ = 0": [0, 0, 0, 34, 44, 62, 62, 65, 67, 68, 71, 71, 75, 94, 94, 102, 113, 113, 115, 115, "…", 1214, 1220, 1220, 1249, 1265, 1275], "ζ = 1/6*": [-9, 18, 27, 31, 37, 49, 58, 62, 64, 68, 74, 77, 82, 83, 85, "…", 1215, 1239, 1253, 1261, 1276], "ζ = 1/3*": [22, 25, 31, 44, 45, 49, 51, 52, 63, 64, 65, 76, 79, 89, 91, "…", 1210, 1246, 1253, 1258, 1274], "ζ = 1/2": [22, 24, 37, 40, 41, 44, 53, 57, 59, 62, 71, 79, 82, 89, 93, "…", 1213, 1244, 1244, 1260, 1273]}, "(0, 0, ζ)": {"ζ = 0": [0, 0, 0, 34, 34, 62, 62, 65, 67, 67, 71, 71, 87, 94, 94, 102, 113, 113, 113, 115, 129, 130, 130, 131, 131, "…", 1211, 1211, 1220, 1220, 1220, 1250, 1265], "ζ = 5/8*": [-16, 11, 11, 32, 32, 56, 59, 59, 67, 67, 74, 74, 84, 94, 94, 106, 110, 110, 112, 121, 125, 125, 131, "…", 1212, 1212, 1214, 1219, 1219, 1251, 1269], "ζ = 3/4": [17, 17, 21, 33, 33, 54, 57, 57, 66, 66, 76, 76, 84, 95, 95, 105, 109, 109, 113, 123, 125, 125, 129, "…", 1212, 1212, 1212, 1219, 1219, 1252, 1269], "ζ = 3/2": [33, 33, 33, 33, 34, 34, 47, 47, 62, 62, 89, 89, 91, 92, 92, 98, 109, 109, 117, 117, 117, 128, 133, 139, "…", 1202, 1213, 1213, 1218, 1218, 1256, 1270]}}, "density_of_states": {"bin_width_cm-1": 100, "percent_of_modes": [15, 20, 11, 0, 12, 8, 10, 0, 0, 10, 2, 6, 6], "percent_imaginary": 0.4}, "mean_frequency_cm-1": null, "zero_point_energy_meV_per_atom": null, "vibrational_entropy_J_per_K_mol_atoms": null, "isochoric_heat_capacity_J_per_K_mol_atoms": null}, "ground_state": {"method": "r²SCAN", "program": "our DFT code", "energy_above_hull_meV_per_atom": 21, "magnetic_order": "none"}, "notes_on_the_results": {"notes": ["The force constants are from frozen waves at 4 distinct wavevectors, on a superlattice that is at least 17 Å across. One more wave was calculated, where the interpolation was imaginary. 2 further waves were calculated apart, and the interpolation doesn't use them.", "It isn't settled whether any mode is imaginary. The lowest calculated mode is 12i cm⁻¹ at q = (1/2, 0, 1/2). That mode's stiffness is within the calculation's noise of zero. It has 55% of its kinetic energy on O, 24% on Sb and 21% on S. O moves furthest.", "The sums over the modes don't count as values, since they need every mode to be real, which is in doubt. With every imaginary mode, which is 0.4% of all, taken as a real one of the same size, the sums over the zone give a mean frequency of 477 cm⁻¹, a zero-point energy of 88.7 meV per atom, and at 298 K an entropy of 21.3 and a heat capacity of 16.5 J/(K·mol of atoms). The lowest gap in the spectrum runs from 214 to 226 cm⁻¹.", "The dispersion's lines are in the reciprocal axes of the conventional cell, and run from Γ up to the wave that doubles the primitive cell. A point with * is interpolated, which is least sure for the lowest branches, and can make a real mode imaginary. At ζ = 0 the longitudinal modes have their shift for that direction. A mode with * that lies below the lowest calculated one may be the interpolation's own error. Here the interpolation may well make the lowest modes too soft. Only the lowest and the highest modes are listed, and … stands for the rest.", "The remaining notes are on the crystal's structure and ground state.", "The crystal lies 21 meV per atom above another structure of this formula, one from OQMD in space group P2_1/c."]}, "run_times": {"this_property": ["Our DFT code, r²SCAN single point, 2 runs (34 atoms): 52 s (32 k-points) and 99 s (36 k-points) on 4 vCPUs (Intel Xeon).", "Our DFT code, r²SCAN single point, 325 runs: from 15 s (34 atoms, 32 k-points) to 3.4 min (136 atoms, 16 k-points) on 16 vCPUs, summing to 5.0 h.", "Our DFT code, r²SCAN DFPT permittivity and Born charges with their ground state (34 atoms, 3×3×3 k-mesh, further k-points of its own for the field's response): 58 s on 16 vCPUs (Intel Xeon).", "phonopy, phonon spectrum and thermal properties from given force constants (34 atoms): 10 s on 4 vCPUs (AMD EPYC).", "phonopy, phonon density of states from given force constants (34 atoms): 4 s on 4 vCPUs (AMD EPYC).", "phonopy, phonon dispersion from given force constants (34 atoms): 2 s on 4 vCPUs (AMD EPYC).", "Together these used 80 vCPU-hours."]}}